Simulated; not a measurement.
{"reaction": "[Sn(H₂O)₅]²⁺ + F⁻ ⇌ [SnF(H₂O)₃]⁺ + 2 H₂O", "what": "Binding of F⁻, to give Sn(II) with 1 × fluoride, at a net charge of +1", "ligand": {"name": "fluoride", "as_a_neutral_molecule": "HF", "SMILES_without_its_movable_protons,_and_with_its_donors_numbered": "[F-:1]"}, "about": "An equilibrium in water at 25 °C and infinite dilution, of the sort that decides what wet etches, cleans and polishes dissolve and keep in solution. A complex here has one central atom, and is given in its lowest form found, with whatever number of bound waters that has. Ions and ligands are crossed to fill series, so many of these species would really precipitate, polymerise or react further, or form too slowly to be seen, and none of that is considered.", "series": ["Binding of F⁻, to give M(II) with 1 × fluoride, at a net charge of +1", "Binding of L, with a charge of −1, to give Sn(II) with 1 × L, at a net charge of +1", "Binding of F⁻, to give Sn(II) with n × fluoride, at a net charge of +2 − n"], "method": {"solvent": "There are two models of the water, both inside a continuum. The fuller one gives each solute 12 explicit outer waters, beyond any that are bound to its centre. The other has no outer waters. The continuum has no hydrogen bonds, and hydrates small or highly charged ions too weakly, so without outer waters a reaction that neutralises charge is often too favourable by many powers of ten.", "structures": "The learned potential OrbMol-v2, with a cheap continuum and corrections from DFT, searched the number of bound waters, the donors, the protons' places, the shape and the conformation. The lowest forms were then relaxed in B3LYP-D4 by PySCF, in C-PCM water with SMD's radii, with def2-SVP on H to F, def2-TZVP on heavier atoms (less the main groups' f functions), and diffuse functions on N, chalcogens and halogens. They were ranked by their free energy in ωB97M-V, the main method, less 8 kJ/mol for each bound water, which is our estimate of its gain from outer waters. The lowest was given outer waters, as were any close second and any likely form with one or two more bound waters, which may last only among outer ones. The lowest of those was then taken, by that method and the potential's vibrations, or by DFT's own where those were in doubt. It's used in every method. The model with no outer waters uses the form from which that cluster was begun, which needn't be its own lowest. Except under its clusters, a species is described below as it is with no outer waters.", "outer_waters": "The learned potential searched about 250 arrangements of the outer waters on that form, and B3LYP-D4 relaxed the whole of the likeliest cluster in which the solute keeps its protons and ligands. Its vibrations are from one-sided differences of DFT's forces, less the potential's estimate of their anharmonic error. A solute X has the chemical potential of X(H₂O)₁₂, less that of (H₂O)₁₂ at a twelfth of the liquid's concentration. One minimum so stands for the liquid's many arrangements. Bound waters may come off as it relaxes, which leaves more than 12 outer ones, and those further ones are subtracted at water's own chemical potential. The solute's conformation isn't searched again among the waters, so it may keep an inner hydrogen bond that they would really open. A free ligand, or an ion with only water's ligands, usually has the mean of two or three independent searches. Any CCSD(T) value with outer waters is ωB97M-V's, plus what CCSD(T) changes in the reaction without them, in which each proton is for this counted as H₃O⁺ less H₂O. There is none if a species has another form among the waters.", "free_energies": "All methods share the terms for nuclear motion: a rigid rotor with B3LYP-D4's unscaled harmonic vibrations, from differences of its forces, with Grimme's free-rotor entropy for modes under about 100 cm⁻¹. Small imaginary wavenumbers, which waters' nearly free turns often give, count as real. The terms include the spin's multiplicity and the symmetry number, which for a complex and its clusters is that of its donors on the nearest ideal polyhedron, halved if it's chiral and its ligand isn't. A linear complex has the whole molecule's, if that is larger. Other forms, conformers and orbital degeneracy aren't counted. Solutes are at 1 mol/L, and water is the pure liquid.", "further_searches": "The outer waters of [Sn(H₂O)₅]²⁺ were searched three more times than usual, since its first result was in doubt, and it has the mean of the clusters that are given below.", "energies": "Final energies are single points by PySCF, in the def2-TZVPD basis with density fitting, in SMD's continuum of water at 25 °C, with SMD18's radii for Br and I and at least 2 Å for each metal. Elements past Kr have def2's scalar-relativistic core potentials, and there is no other relativity, no spin–orbit coupling and no counterpoise correction. The second continuum is C-PCM, with 1.2 times the van der Waals radii (1.32 Å for H, and at least 2.4 Å for metals) and no surface tensions. The values in a vacuum are on the same structures. There most ions with two or more negative charges don't bind their last electrons, which only the basis holds in. CCSD(T) is a composite estimate of its basis limit in a vacuum, with ωB97M-V's solvation energy added: Hartree–Fock in quadruple zeta, MP2's correlation extrapolated from triple and quadruple zeta (both by PySCF), and Psi4's DLPNO-CCSD(T) less its local MP2 in triple zeta, with its normal cut-offs, but for a tight one on pairs and looser ones on triples. The bases are jun-cc-pV(n+d)Z for H, B to F and Al to Cl, cc-pwCVnZ for the d block, and aug-cc-pwCVnZ less its highest diffuse shell for the heavier p block, with core potentials from Cu on. The d block's outer cores and the heavier p block's d shells are correlated, and other cores are frozen. On 14 small reactions of ours, the local approximation was 0.014 eV (0.6% of their mean size) from canonical CCSD(T) on average, and at most 0.04 eV (3%), and bound every complex a little too weakly.", "water": "With outer waters, a water molecule's chemical potential is the step from (H₂O)₁₂ to (H₂O)₁₃, by the means of about 16 searches of each. Without them, it's that of one molecule in the continuum, at 55.34 mol/L.", "properties": "Charges, spins and Wiberg's bond orders are of ωB97M-V's orbitals in SMD, in intrinsic atomic orbitals that are built on the free atoms' Hartree–Fock orbitals. The frontier levels are that calculation's too, where the lowest empty one is often a diffuse state, and the dipole is about the centre of mass.", "tests": "Of 464 species that were searched again with twice the starts, 13 came out over 14 kJ/mol lower with outer waters, which is 2.5 powers of ten in a constant, and 13 as much higher. The largest fall was 25 kJ/mol. Of 925 searches of outer waters on ions that had several, 1 ended over 25 kJ/mol above their middle one, or the lower of two. Such a stray is left out, but wouldn't be noticed in a complex with a ligand, which nearly always has only one. In 189 reactions with no outer waters, ωB97M-V/def2-QZVPPD was 2.9 kJ/mol from the main method on average (4.2% of their free energies' mean size). In 189 reactions with no outer waters, ωB97M-V by Psi4 was 0.9 kJ/mol from the main method on average (1.3% of their free energies' mean size).", "runs": "The runs below include those on rival forms, whose warnings needn't apply to the forms that are used."}, "results": [{"model": "with 12 outer waters", "equation": "[Sn(H₂O)₅]²⁺ + F⁻ ⇌ [SnF(H₂O)₃]⁺ + 2 H₂O", "known_error": "Against 553 binding constants that were measured, or follow from measured constants, ωB97M-V's values with 12 outer waters were 2.5 powers of ten off on average (50% of their mean size), with a mean error of +1.8. The other methods' average misses were: PBE0-D3(BJ) 3.3, r²SCAN-D4 2.9, CCSD(T) 2.5 (on 131). Between like-charged cases that differ only in the ion or the ligand, the 2741 changes were off by 67% of their measured mean size, and 92% of the 1754 of a power of ten or more had the right sign. Within one oxidation state, the 2708 changes were off by 67% of their measured mean size, and 92% of the 1736 of a power of ten or more had the right sign. The check of ωB97M-V, whose marks were 2 powers of ten, 50% and 85%, was missed. For the 270 with a ligand that we class, like this one, as binding by one donor, the mean error was +0.3, with a standard deviation of 1.9. For the 137 with this case's charges, the mean error was +1.3, with a standard deviation of 2.0. For the 15 with this ion, the mean error was +0.1, with a standard deviation of 3.9. For the 44 with this ligand, the mean error was +0.1, with a standard deviation of 1.5.", "scatter": "Independent searches of one solute's outer waters scatter by about 6 kJ/mol, which here is a standard deviation of about 1.3 in the value.", "log₁₀ K of binding": {"ωB97M-V": 6.8, "PBE0-D3(BJ)": 7.2, "r²SCAN-D4": 6.6, "CCSD(T)": 9.5}, "agreement": "The 4 methods agree in sign, and span 2.9, or 43% of ωB97M-V's value. They share the structures and the model of the water, whose errors aren't in that spread."}, {"model": "with no outer waters", "equation": "[Sn(H₂O)₅]²⁺ + F⁻ ⇌ [SnF(H₂O)₃]⁺ + 2 H₂O", "known_error": "Against 553 binding constants that were measured, or follow from measured constants, ωB97M-V's values with no outer waters were 9.3 powers of ten off on average (185% of their mean size), with a mean error of +9.3. The other methods' average misses were: PBE0-D3(BJ) 10.0, r²SCAN-D4 10.1, LC-ωPBE-D3(BJ) 10.4, CCSD(T) 9.1 (on 188). Between like-charged cases that differ only in the ion or the ligand, the 2741 changes were off by 121% of their measured mean size, and 93% of the 1754 of a power of ten or more had the right sign. Within one oxidation state, the 2708 changes were off by 120% of their measured mean size, and 93% of the 1736 of a power of ten or more had the right sign. The check of ωB97M-V, whose marks were 2 powers of ten, 50% and 85%, was missed. For the 270 with a ligand that we class, like this one, as binding by one donor, the mean error was +6.9, with a standard deviation of 5.1. For the 137 with this case's charges, the mean error was +7.7, with a standard deviation of 4.2. For the 15 with this ion, the mean error was +10.8, with a standard deviation of 7.8. For the 44 with this ligand, the mean error was +14.4, with a standard deviation of 3.7.", "log₁₀ K of binding": {"ωB97M-V": 22.5, "PBE0-D3(BJ)": 22.3, "r²SCAN-D4": 23.3, "LC-ωPBE-D3(BJ)": 22.6, "CCSD(T)": 25.2}, "agreement": "The 5 methods agree in sign, and span 2.9, or 13% of ωB97M-V's value. They share the structures and the model of the water, whose errors aren't in that spread.", "in_another_continuum": {"ωB97M-V in C-PCM": 25.3}}], "free_energy's_parts_kJ_per_mol": {"ωB97M-V energy in a vacuum": -957.7, "ωB97M-V SMD solvation": 857.1, "B3LYP-D4 nuclear motion, with spin and symmetry": -27.7, "total with no outer waters": -128.3, "ωB97M-V change to the model with outer waters": 89.5, "total with 12 outer waters": -38.8}, "species": [{"species": "[Sn(H₂O)₅]²⁺", "spin": "singlet", "coordination_number": 5, "shape": "irregular, and nearest to square pyramidal", "bonds_to_the_centre": [{"donor": "H₂O", "B3LYP-D4_lengths_Å": [2.319, 2.481, 2.482, 2.491, 2.507], "ωB97M-V_bond_orders": [0.33, 0.26, 0.25, 0.25, 0.25]}], "ωB97M-V_charges_e": {"Sn": 1.26, "H₂O, on average": 0.15}, "most_positive_proton": {"on": "O", "ωB97M-V_charge_e": 0.44, "B3LYP-D4_bond_length_Å": 0.973}, "ωB97M-V_levels_eV": {"highest filled": -10.221, "lowest empty": 0.489}, "ωB97M-V_dipole_D": 5.11, "ωB97M-V_SMD_solvation_energy_kJ_per_mol": -917.5, "CCSD_T1_diagnostic": 0.0118, "B3LYP-D4_zero_point_energy_kJ_per_mol": 315.7, "symmetry_number": 4, "searched": {"relaxations by the learned potential": 264, "constitutions ranked by DFT": 10, "forms that DFT began to relax": 6}, "other_forms": [{"form": "[Sn(H₂O)₆]²⁺", "spin": "singlet", "shape": "pentagonal pyramidal", "donors": {"H₂O": 6}, "free_energy_above_it_with_no_outer_waters_kJ_per_mol": {"ωB97M-V": 6.6, "PBE0-D3(BJ)": 8.4, "r²SCAN-D4": 5.4, "LC-ωPBE-D3(BJ)": 10.0}}, {"form": "[Sn(H₂O)₄]²⁺", "spin": "singlet", "shape": "seesaw", "donors": {"H₂O": 4}, "free_energy_above_it_with_no_outer_waters_kJ_per_mol": {"ωB97M-V": 3.4, "PBE0-D3(BJ)": 4.0, "r²SCAN-D4": 6.8, "LC-ωPBE-D3(BJ)": -0.4}}], "forms_compared_with_outer_waters": {"about": "Each is from its own search, and as DFT left it. Their free energies are by ωB97M-V and the learned potential's vibrations, and are unsure by about 10 kJ/mol. ", "forms": [{"form": "[Sn(H₂O)₅]²⁺", "spin": "singlet", "shape": "square pyramidal", "donors": {"H₂O": 5}, "free_energy_kJ_per_mol": 0}, {"form": "[Sn(H₂O)₆]²⁺", "spin": "singlet", "shape": "pentagonal pyramidal", "donors": {"H₂O": 6}}]}, "its_clusters_with_outer_waters": [{"hydrogen_bonds_given_to_the_outer_waters": 8, "hydrogen_bonds_taken_from_them": 2, "ωB97M-V_charge_on_them_e": 0.56, "B3LYP-D4_bonds_to_the_centre_Å": {"H₂O": [2.218, 2.295, 2.387, 2.653, 2.821]}, "ωB97M-V_chemical_potential_less_that_with_no_outer_waters_kJ_per_mol": -32.2}, {"hydrogen_bonds_given_to_the_outer_waters": 9, "hydrogen_bonds_taken_from_them": 3, "ωB97M-V_charge_on_them_e": 0.55, "B3LYP-D4_bonds_to_the_centre_Å": {"H₂O": [2.281, 2.332, 2.442, 2.587, 2.758]}, "ωB97M-V_chemical_potential_less_that_with_no_outer_waters_kJ_per_mol": -6.0}, {"hydrogen_bonds_given_to_the_outer_waters": 9, "hydrogen_bonds_taken_from_them": 2, "ωB97M-V_charge_on_them_e": 0.58, "B3LYP-D4_bonds_to_the_centre_Å": {"H₂O": [2.224, 2.322, 2.39, 2.698, 2.752]}, "ωB97M-V_chemical_potential_less_that_with_no_outer_waters_kJ_per_mol": -17.1}, {"hydrogen_bonds_given_to_the_outer_waters": 10, "hydrogen_bonds_taken_from_them": 2, "ωB97M-V_charge_on_them_e": 0.6, "B3LYP-D4_bonds_to_the_centre_Å": {"H₂O": [2.259, 2.321, 2.441, 2.565, 2.777]}, "ωB97M-V_chemical_potential_less_that_with_no_outer_waters_kJ_per_mol": -20.9}, {"hydrogen_bonds_given_to_the_outer_waters": 10, "hydrogen_bonds_taken_from_them": 2, "ωB97M-V_charge_on_them_e": 0.63, "B3LYP-D4_bonds_to_the_centre_Å": {"H₂O": [2.229, 2.364, 2.514, 2.525, 2.742]}, "ωB97M-V_chemical_potential_less_that_with_no_outer_waters_kJ_per_mol": -21.6}]}, {"species": "F⁻", "spin": "singlet", "ωB97M-V_most_negative_donor's_charge_e": -1.0, "ωB97M-V_levels_eV": {"highest filled": -10.196, "lowest empty": 3.901}, "ωB97M-V_dipole_D": 0.0, "ωB97M-V_SMD_solvation_energy_kJ_per_mol": -358.7, "CCSD_T1_diagnostic": 0.0207, "B3LYP-D4_zero_point_energy_kJ_per_mol": 0.0, "symmetry_number": 1, "its_clusters_with_outer_waters": [{"hydrogen_bonds_given_to_the_outer_waters": 0, "hydrogen_bonds_taken_from_them": 5, "ωB97M-V_charge_on_them_e": -0.36, "ωB97M-V_chemical_potential_less_that_with_no_outer_waters_kJ_per_mol": -73.5}, {"hydrogen_bonds_given_to_the_outer_waters": 0, "hydrogen_bonds_taken_from_them": 4, "ωB97M-V_charge_on_them_e": -0.35, "ωB97M-V_chemical_potential_less_that_with_no_outer_waters_kJ_per_mol": -68.4}, {"hydrogen_bonds_given_to_the_outer_waters": 0, "hydrogen_bonds_taken_from_them": 4, "ωB97M-V_charge_on_them_e": -0.33, "ωB97M-V_chemical_potential_less_that_with_no_outer_waters_kJ_per_mol": -70.5}]}, {"species": "[SnF(H₂O)₃]⁺", "spin": "singlet", "coordination_number": 4, "shape": "distorted seesaw", "bonds_to_the_centre": [{"donor": "F", "B3LYP-D4_lengths_Å": [2.04], "ωB97M-V_bond_orders": [0.52]}, {"donor": "H₂O", "B3LYP-D4_lengths_Å": [2.349, 2.474, 2.474], "ωB97M-V_bond_orders": [0.32, 0.25, 0.25]}], "ωB97M-V_charges_e": {"Sn": 1.26, "F": -0.7, "H₂O, on average": 0.15}, "most_positive_proton": {"on": "O", "ωB97M-V_charge_e": 0.439, "B3LYP-D4_bond_length_Å": 0.974}, "ωB97M-V_levels_eV": {"highest filled": -10.162, "lowest empty": 0.566}, "ωB97M-V_dipole_D": 11.25, "ωB97M-V_SMD_solvation_energy_kJ_per_mol": -357.5, "CCSD_T1_diagnostic": 0.0138, "B3LYP-D4_zero_point_energy_kJ_per_mol": 193.7, "symmetry_number": 1, "searched": {"relaxations by the learned potential": 264, "constitutions ranked by DFT": 16, "forms that DFT began to relax": 6}, "other_forms": [{"form": "[SnF(H₂O)₄]⁺", "spin": "singlet", "shape": "square pyramidal", "donors": {"F": 1, "H₂O": 4}, "free_energy_above_it_with_no_outer_waters_kJ_per_mol": {"ωB97M-V": 9.2, "PBE0-D3(BJ)": 8.9, "r²SCAN-D4": 7.7, "LC-ωPBE-D3(BJ)": 11.9}}, {"form": "[SnF(H₂O)₂]⁺", "spin": "singlet", "shape": "trigonal pyramidal", "donors": {"F": 1, "H₂O": 2}, "free_energy_above_it_with_no_outer_waters_kJ_per_mol": {"ωB97M-V": 3.0, "PBE0-D3(BJ)": 2.0, "r²SCAN-D4": 6.3, "LC-ωPBE-D3(BJ)": -0.4}}], "B3LYP-D4_harmonic_wavenumbers_cm⁻¹": "82 87 116 125 131 145 153 161 175 223 274 383 398 453 464 510 534 622 1571 1576 1576 3724 3733 3736 3801 3814 3815", "B3LYP-D4_atoms_Å": "Sn 0.000 0.000 0.000; F -1.641 1.191 -0.224; O -0.070 0.533 2.287; O -1.753 -1.512 0.874; O 1.069 2.229 0.100; H 0.718 1.000 2.616; H -0.197 -0.229 2.880; H -2.389 -1.091 1.478; H -1.421 -2.291 1.352; H 0.624 2.875 0.675; H 1.997 2.222 0.390", "its_clusters_with_outer_waters": [{"hydrogen_bonds_given_to_the_outer_waters": 6, "hydrogen_bonds_taken_from_them": 1, "ωB97M-V_charge_on_them_e": 0.42, "B3LYP-D4_bonds_to_the_centre_Å": {"F": [2.076], "H₂O": [2.246, 2.417, 2.515]}, "ωB97M-V_chemical_potential_less_that_with_no_outer_waters_kJ_per_mol": -19.0}], "the_first_cluster's_B3LYP-D4_atoms_Å": "Sn 0.000 0.000 0.000; F -1.150 1.527 -0.811; O -1.046 0.264 1.970; O -2.160 -1.247 -0.323; O 1.316 1.864 0.796; H -0.704 0.900 2.657; H -1.248 -0.611 2.429; H -2.909 -0.899 0.223; H -1.998 -2.160 0.008; H 0.820 2.647 1.157; H 1.887 1.543 1.539; O -1.499 -3.708 0.793; H -0.640 -4.059 0.506; H -2.108 -4.463 0.751; O -4.198 2.311 2.024; H -5.100 2.663 1.986; H -4.262 1.376 1.701; O -4.186 0.110 5.636; H -3.725 0.919 5.282; H -3.622 -0.211 6.356; O -1.578 -2.066 3.080; H -2.540 -2.003 3.292; H -1.524 -2.701 2.333; O -3.059 2.315 4.552; H -2.096 2.230 4.378; H -3.473 2.338 3.658; O -4.240 -1.605 3.569; H -4.874 -2.315 3.752; H -4.261 -1.000 4.362; O -2.334 3.586 0.413; H -1.946 2.831 -0.086; H -3.027 3.175 0.980; O -0.090 3.909 1.870; H 0.250 4.834 1.876; H -0.948 3.905 1.367; O 0.871 6.500 1.878; H 1.803 6.562 1.615; H 0.839 6.910 2.756; O -0.375 2.091 3.808; H -0.195 2.858 3.203; H 0.418 1.977 4.352; O -4.272 -0.295 1.187; H -4.320 -0.803 2.038; H -5.106 -0.482 0.729; O 2.838 0.819 2.815; H 2.286 0.196 3.315; H 3.139 1.461 3.477"}], "run_times": ["a search by a learned potential (OrbMol-v2, with a cheap continuum), with single points by B3LYP-D4 in C-PCM water in PySCF, 3 runs (3 to 19 atoms): 18 to 232 s each on 8 vCPUs (AMD EPYC, Intel Xeon).", "relaxation of the likeliest forms by B3LYP-D4 in C-PCM water, in PySCF, 3 runs (13 to 19 atoms): 118 to 466 s each on 8 vCPUs (AMD EPYC, Intel Xeon).", "a search by a learned potential (OrbMol-v2, with a cheap continuum), with single points and forces by B3LYP-D4 in C-PCM water in PySCF, 2 runs (17 to 19 atoms): 121 to 189 s each on 8 vCPUs (AMD EPYC, Intel Xeon).", "relaxation of the likeliest forms by B3LYP-D4 in C-PCM water, in PySCF (3 atoms): 17 s on 4 vCPUs (AMD EPYC).", "vibrations by B3LYP-D4 in C-PCM water, in PySCF, 5 runs (3 to 14 atoms): 5 to 451 s each on 4 vCPUs (AMD EPYC).", "def2-TZVPD single points in PySCF, in four functionals in SMD water, and in ωB97M-V also in C-PCM and a vacuum, 10 runs (1 to 19 atoms): 8 to 294 s each on 4 vCPUs (AMD EPYC, Intel Xeon).", "vibrations by B3LYP-D4 in C-PCM water, in PySCF, 2 runs (16 to 19 atoms): 189 to 443 s each on 16 vCPUs (AMD EPYC).", "a search of outer waters by a learned potential (OrbMol-v2, with a cheap continuum), 12 runs (37 to 55 atoms): 409 to 1,226 s each on 32 vCPUs (AMD EPYC, Intel Xeon).", "relaxation with outer waters by B3LYP-D4 in C-PCM water, in PySCF, 12 runs (37 to 55 atoms): 219 to 1,214 s each on 16 vCPUs (AMD EPYC, Intel Xeon).", "def2-TZVPD single points in PySCF, in three functionals in SMD water, 9 runs (47 to 55 atoms): 655 to 1,086 s each on 16 vCPUs (AMD EPYC, Intel Xeon).", "vibrations with outer waters by B3LYP-D4 in C-PCM water, in PySCF, 15 runs (37 to 52 atoms): 590 to 1,856 s each on 32 vCPUs (AMD EPYC, Intel Xeon).", "single point by B3LYP-D4 in C-PCM water, in PySCF (1 atoms): 10 s on 4 vCPUs (AMD EPYC).", "def2-TZVPD single points in PySCF, in three functionals in SMD water, 3 runs (37 atoms): 510 to 528 s each on 8 vCPUs (AMD EPYC)."]}